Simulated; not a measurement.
{"formula": "AgBiF4", "space_group": "I4_1/amd", "property": "elastic stiffness", "method": {"name": "r²SCAN, from the stresses under strains of about 1% with the atoms relaxed, at 0 K", "program": "dft", "known_error": "In our tests of r²SCAN on semiconductors and insulators without moments, the bulk modulus was typically 6% from the measured one (167 crystals), and the shear modulus 4%, mostly too high (57)."}, "notes": ["The constants are the independent ones, in Voigt's notation, with x along a and y in the plane of a and b.", "The first three moduli are a polycrystal's, as Hill's means of Reuss's and Voigt's bounds, and they give the sound speeds and the Debye temperature. The hydrostatic bulk modulus is a single crystal's, in the limit of zero pressure. The minimum conductivity is Cahill's estimate of what vibrations alone would carry in the same solid fully disordered, at high temperature, and isn't the crystal's.", "An elastically stable crystal can still have unstable vibrations.", "The values leave out spin–orbit coupling.", "The remaining notes are on the crystal's structure and ground state.", "r²SCAN puts Cu's and Ag's filled d levels too high, so such a compound's gap is typically 1 to 2 eV too narrow, and can close.", "With spin–orbit coupling a gap in r²SCAN is usually too narrow, so it needn't be nearer the real one than the gap without."], "values": {"bulk_modulus_GPa": 83.1, "shear_modulus_GPa": 23.1, "young_modulus_GPa": 63.4, "poisson_ratio": 0.37, "elastically_stable": true, "elastic_constants_GPa": {"C11": 110, "C12": 67.2, "C13": 64.5, "C33": 139, "C44": 22.8, "C66": 17.9}, "density_g_per_cm3": 7.18, "hydrostatic_bulk_modulus_GPa": 82.8, "bulk_modulus_bounds_GPa": [82.8, 83.5], "shear_modulus_bounds_GPa": [22.6, 23.6], "universal_anisotropy_index": 0.21, "bulk_over_shear_modulus": 3.6, "young_moduli_along_x_y_z_GPa": [63.0, 63.0, 91.9], "linear_compressibilities_along_x_y_z_per_TPa": [4.56, 4.56, 2.97], "longitudinal_sound_speed_km_per_s": 3.98, "transverse_sound_speed_km_per_s": 1.79, "mean_sound_speed_km_per_s": 2.02, "debye_temperature_K": 243, "minimum_lattice_thermal_conductivity_W_per_m_K": 0.69}, "structure": {"origin_choice": 2, "cell": {"a": 5.708, "c": 11.148}, "sites": [["Ag", "4a", 0, 0.75, 0.125], ["Bi", "4b", 0, 0.25, 0.375], ["F", "16f", 0.2728, 0, 0]], "relaxed_in": "r²SCAN", "starting_structure": "a calculated one from the Open Quantum Materials Database"}, "ground_state": {"method": "r²SCAN", "program": "dft", "energy_above_hull_meV_per_atom": 17, "magnetic_order": "none"}, "run_times": {"this_property": ["r²SCAN relaxation in a fixed cell for the elastic constants, 4 runs (12 atoms, 5×5×5 k-mesh): from 7 s (4 steps) to 12 s (5 steps) on 16 vCPUs (AMD EPYC), summing to 39 s.", "r²SCAN relaxation in a fixed cell for the elastic constants (12 atoms, 5×5×5 k-mesh, 1 step): 9 s on 4 vCPUs (AMD EPYC).", "Together these used 11 vCPU-minutes."]}}